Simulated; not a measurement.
{"formula": "Mn(NO3)2", "space_group": "Pa-3", "property": "band gap and magnetic moments under pressure", "method": {"name": "r²SCAN+U (U = 1.7 eV on Mn), from cells of slightly less and more volume with the shape and atoms relaxed, at 0 K", "program": "dft", "known_error": "In our tests of r²SCAN on nine mostly stiff crystals without moments, the gap's dE/d ln V was on average 1.0 eV from the measured one and its dE/dP 7 meV per GPa, though a soft crystal's error per GPa can be many times that, and those tests say nothing of a magnet's slopes."}, "notes": ["The remaining notes are on the crystal's structure and ground state.", "In our tests on oxides of divalent Mn or Ni, the gap in r²SCAN with a U was mostly too narrow, by up to 1.8 eV.", "r²SCAN+U can choose the wrong magnetic order, or give one to a crystal that really has none."], "caution": "The crystal's structure or ground state is in some doubt; see the notes after the results.", "structure": {"cell": {"a": 7.664}, "sites": [["Mn", "4a", 0, 0, 0], ["N", "8c", 0.3268, 0.3268, 0.3268], ["O", "24d", 0.0534, 0.7168, 0.3172]], "relaxed_in": "r²SCAN+U (U = 1.7 eV on Mn)", "starting_structure": "a measured one from the Crystallography Open Database"}, "values": {"gap_slope_with_pressure_meV_per_GPa": -41.7, "gap_slope_with_log_volume_eV": 1.4, "least_direct_gap_slope_with_log_volume_eV": 1.18, "log_moment_slope_with_log_volume": 0.02, "hydrostatic_bulk_modulus_GPa": 33.7}, "ground_state": {"method": "r²SCAN+U", "program": "dft", "energy_above_hull_meV_per_atom": 0, "band_gap_eV": 3.12, "magnetic_order": "antiferromagnetic"}, "notes_on_the_results": {"notes": ["With 2% less and more volume (steps of 0.02 in ln V), and the shape and atoms relaxed, in the same magnetic order, the pressure changes by +0.70 and −0.64 GPa, which is a bulk modulus of 33.7 GPa.", "The r²SCAN+U gap changes by −26 meV when squeezed and by +30 meV when stretched, so dE/d ln V is 1.40 eV and dE/dP is −41.7 meV per GPa.", "The least direct gap changes by −23 meV when squeezed and by +24 meV when stretched, so its dE/d ln V is 1.18 eV and its dE/dP is −35.0 meV per GPa.", "The integral of the spin density's size, which is 0.55 μB per atom, changes by −0.03% when squeezed and by +0.03% when stretched, so d ln m/d ln V is 0.02.", "The remaining notes are on the crystal's structure and ground state.", "Its volume ends 6% larger than in the measured structure from which it began, which is beyond the usual error."]}, "run_times": {"this_property": ["r²SCAN+U relaxation in a fixed cell, 6 runs (36 atoms, 5×5×5 k-mesh, spin-polarised): from 39 s (2 steps) to 1.7 min (5 steps) on 16 vCPUs (AMD EPYC), summing to 8.3 min.", "r²SCAN+U single point with band energies, 3 runs (36 atoms, 5×5×5 k-mesh, bands at 58 k-points, spin-polarised): 37 to 55 s each on 16 vCPUs (AMD EPYC), summing to 2.4 min.", "Together these used 2.8 vCPU-hours."]}}